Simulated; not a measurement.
{"formula": "C12H10Cl2N4Zn", "space_group": "C2/c", "property": "electric field gradients and quadrupole couplings", "method": {"name": "r²SCAN+rVV10", "program": "dft", "known_error": "In our tests on 74 crystals, 83 quadrupole couplings of various elements lay typically 10% from the measured ones, and within 25% four times in five, though small ones can be far off."}, "notes": ["The gradients are for atoms at rest. Vzz is the tensor's principal value of largest size. A coupling is the size of eQVzz/h, for the isotope's tabulated quadrupole moment Q (Stone, IAEA, INDC(NDS)-0833, 2021). A site's number counts its element's sites in the structure's order.", "Our tests had no ²H, and no ¹⁴N in a molecule. Where water or a CH₃, NH₃ or NH₄ group turns, a measured coupling is an average, and can be far smaller.", "The remaining notes are on the crystal's structure and ground state.", "The gap in r²SCAN+rVV10 is typically 20 to 30% too narrow, by our tests."], "structure": {"cell": {"a": 12.773, "b": 6.321, "c": 16.175, "beta": 91.95}, "sites": [["Zn", "4e", 0, 0.0294, 0.25], ["C", "8f", 0.01, 0.1688, 0.4242], ["C", "8f", 0.0619, 0.2962, 0.4795], ["C", "8f", 0.1143, 0.3638, 0.3533], ["C", "8f", 0.1915, 0.4143, 0.9666], ["C", "8f", 0.2121, 0.2383, 0.9182], ["C", "8f", 0.2291, 0.4267, 0.0482], ["N", "8f", 0.0439, 0.2109, 0.3461], ["N", "8f", 0.1277, 0.4203, 0.4338], ["H", "8f", 0.0503, 0.0536, 0.0661], ["H", "8f", 0.0579, 0.3124, 0.5456], ["H", "8f", 0.1573, 0.4332, 0.3039], ["H", "8f", 0.1815, 0.2272, 0.8549], ["H", "8f", 0.2135, 0.4356, 0.5858], ["Cl", "8f", 0.1281, 0.1754, 0.7006]], "relaxed_in": "r²SCAN+rVV10", "starting_structure": "a measured one from the Crystallography Open Database"}, "values": {"sites": {"Zn": {"Vzz_1e21_V_per_m2": 2.67, "asymmetry": 0.55, "isotope": "67Zn", "quadrupole_coupling_size_MHz": 7.87, "highest_NQR_line_MHz": 2.24}, "C1": {"Vzz_1e21_V_per_m2": -2.32, "asymmetry": 0.06}, "C2": {"Vzz_1e21_V_per_m2": -2.55, "asymmetry": 0.69}, "C3": {"Vzz_1e21_V_per_m2": -2.26, "asymmetry": 0.17}, "C4": {"Vzz_1e21_V_per_m2": -3.04, "asymmetry": 0.39}, "C5": {"Vzz_1e21_V_per_m2": 2.82, "asymmetry": 0.25}, "C6": {"Vzz_1e21_V_per_m2": 2.66, "asymmetry": 0.22}, "N1": {"Vzz_1e21_V_per_m2": -4.55, "asymmetry": 0.56, "isotope": "14N", "quadrupole_coupling_size_MHz": 2.25, "highest_NQR_line_MHz": 2.0}, "N2": {"Vzz_1e21_V_per_m2": -4.67, "asymmetry": 0.14, "isotope": "14N", "quadrupole_coupling_size_MHz": 2.31, "highest_NQR_line_MHz": 1.81}, "H1": {"Vzz_1e21_V_per_m2": 2.94, "asymmetry": 0.07, "isotope": "2H", "quadrupole_coupling_size_MHz": 0.203, "highest_NQR_line_MHz": 0.156}, "H2": {"Vzz_1e21_V_per_m2": 2.87, "asymmetry": 0.11, "isotope": "2H", "quadrupole_coupling_size_MHz": 0.198, "highest_NQR_line_MHz": 0.154}, "H3": {"Vzz_1e21_V_per_m2": 2.83, "asymmetry": 0.13, "isotope": "2H", "quadrupole_coupling_size_MHz": 0.196, "highest_NQR_line_MHz": 0.153}, "H4": {"Vzz_1e21_V_per_m2": 2.72, "asymmetry": 0.08, "isotope": "2H", "quadrupole_coupling_size_MHz": 0.188, "highest_NQR_line_MHz": 0.145}, "H5": {"Vzz_1e21_V_per_m2": 2.78, "asymmetry": 0.08, "isotope": "2H", "quadrupole_coupling_size_MHz": 0.192, "highest_NQR_line_MHz": 0.148}, "Cl": {"Vzz_1e21_V_per_m2": 10.3, "asymmetry": 0.11, "Vzz_axis": "towards a neighbouring Zn", "isotope": "35Cl", "quadrupole_coupling_size_MHz": 20.3, "highest_NQR_line_MHz": 10.2}}}, "ground_state": {"method": "r²SCAN+rVV10", "program": "dft", "energy_above_hull_meV_per_atom": 210, "magnetic_order": "none"}, "notes_on_the_results": {"notes": ["Among the atoms of Cl, Vzz lies along 2 different directions.", "By Löwdin's projections, Cl's p orbital along the axis of Vzz holds 1.82 electrons, and the two across it 1.95 each on average. These counts move charge from anions to cations, so they compare only between sites with like neighbours, and to about 0.03 electron. In our tests an imbalance of under 0.2 electron followed the gradient poorly.", "The remaining notes are on the crystal's structure and ground state.", "Its volume ends 5% smaller than in the measured structure from which it began. The calculation leaves out thermal and zero-point expansion."]}, "run_times": {"this_property": ["r²SCAN+rVV10 single point with electric field gradients (58 atoms, 72 k-points): 22 s on 16 vCPUs (AMD EPYC).", "r²SCAN+rVV10 single point (58 atoms, 72 k-points): 50 s on 16 vCPUs (AMD EPYC).", "Together these used 19 vCPU-minutes."]}}